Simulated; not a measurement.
{"formula": "CuAsS2", "space_group": "R-3", "property": "Bader charges", "method": {"name": "r²SCAN, with Bader's analysis of the density", "program": "our DFT code", "known_error": "In our tests on over 100 crystals, our DFT code's and VASP's mean charges of an element differed by 0.01 e in the median, and by about 0.3 e at most, in perchlorates, where our DFT code's match a calculation with all the electrons."}, "notes": ["Sites are numbered by element in the order of the structure's list, and are given only where an element's atoms differ by 0.05 e or more.", "A Bader charge is not an oxidation state: in a salt it's usually smaller, and in an alloy it also counts how the atoms share the space.", "Our own script averages the atoms' charges, and gives any maximum of the density on a bond between two like atoms of a non-metal or metalloid to those atoms.", "The remaining notes are on the crystal's structure and ground state.", "r²SCAN puts Cu's and Ag's filled d levels too high, so such a compound's gap is typically 0.6 to 1.1 eV too narrow, and can close."], "caution": "The crystal's structure or ground state is in some doubt; see the notes after the results.", "structure": {"cell": {"a": 13.941, "c": 9.139}, "sites": [["Cu", "18f", 0.0109, 0.2882, 0.2099], ["As", "18f", 0.0344, 0.1572, 0.8009], ["S", "18f", 0.0214, 0.429, 0.3441], ["S", "18f", 0.0348, 0.1605, 0.3259]], "relaxed_in": "r²SCAN", "starting_structure": "a calculated one from the Alexandria database"}, "values": {"mean_charges_e": {"Cu": 0.53, "As": 0.8, "S": -0.66}, "charges_of_unlike_sites_e": {"S1": -0.73, "S2": -0.59}, "mean_basin_volumes_Å3": {"Cu": 15.3, "As": 20.7, "S": 24.7}}, "ground_state": {"method": "r²SCAN", "program": "our DFT code", "energy_above_hull_meV_per_atom": 106, "magnetic_order": "none"}, "notes_on_the_results": {"notes": ["The remaining notes are on the crystal's structure and ground state.", "Another structure of this formula, one built by analogy with a form of CuSbS₂, in space group Pnma, lies 50 meV per atom below the crystal."]}, "run_times": {"this_property": ["Our DFT code, r²SCAN single point with Bader charges (24 atoms, 100 k-points): 19 s on 16 vCPUs (Intel Xeon)."]}}